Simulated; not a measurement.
{"formula": "Ba4LaRu3O12", "space_group": "Cm", "property": "Mössbauer parameters", "of": {"nucleus": "99Ru"}, "method": {"name": "r²SCAN", "program": "dft", "known_error": "In our tests its isomer shifts missed 11 measured ones by 0.06 mm/s on average, of a range of 1.9."}, "notes": ["The parameters are for atoms at rest. Velocities are for the γ ray of 89.4 keV. The coupling is eQVzz, for the excited level's tabulated quadrupole moment Q of +231 mb (Stone, IAEA, INDC(NDS)-0833, 2021). A site's number counts its element's sites in the structure's order.", "The hyperfine field rests on the calculated magnetic order, leaves out its orbital and dipolar parts, which can be as large, and isn't given as a value. In our tests on two oxides, with parallel spins, it was 0.9 and 2.9 times the measured one.", "The isomer shift is against Ru metal, from the density at the nucleus by a straight line that is fitted to the measured shifts of 11 sites. Four of those are complex ions, which we calculated in salts of our own choice. We haven't compared this nucleus's calculated couplings with measured ones.", "The gradients are those of the magnetic state, whose order, uneven filling of the orbitals or slight distortion can give a site a gradient or an asymmetry that the structure's symmetry forbids.", "The gradient at Ru depends on how its open d shell is filled, which spin–orbit coupling, left out here, can change. In our tests on four salts of Fe with nearly degenerate d orbitals, the splittings were mostly 1.6 to 3 times too large.", "The remaining notes are on the crystal's structure and ground state.", "The crystal's structure is within 0.1 Å of space group C2/m.", "r²SCAN can choose the wrong magnetic order, or give one to a crystal that really has none."], "caution": "The crystal's structure or ground state is in some doubt; see the notes after the results.", "values": {"sites": {"Ru1": {"isomer_shift_mm_per_s": -0.04, "quadrupole_coupling_mm_per_s": -0.58, "Vzz_1e21_V_per_m2": -7.47, "asymmetry": 0.3, "Vzz_axis": "at 54° to its shortest bond (to O)", "contact_hyperfine_field_T": null}, "Ru2": {"isomer_shift_mm_per_s": -0.28, "quadrupole_coupling_mm_per_s": 1.32, "Vzz_1e21_V_per_m2": 17.0, "asymmetry": 0.08, "Vzz_axis": "at 44° to its shortest bond (to O)", "contact_hyperfine_field_T": null}, "Ru3": {"isomer_shift_mm_per_s": -0.01, "quadrupole_coupling_mm_per_s": -0.46, "Vzz_1e21_V_per_m2": -5.99, "asymmetry": 0.16, "Vzz_axis": "at 56° to its shortest bond (to O)", "contact_hyperfine_field_T": null}}, "mean_isomer_shift_mm_per_s": -0.11}, "structure": {"cell": {"a": 10.336, "b": 5.917, "c": 10.476, "beta": 107.95}, "sites": [["Ba", "2a", 0, 0, 0], ["Ba", "2a", 0.1516, 0, 0.4366], ["Ba", "2a", 0.4089, 0, 0.2294], ["Ba", "2a", 0.5641, 0, 0.6689], ["La", "2a", 0.2819, 0, 0.8345], ["Ru", "2a", 0.6879, 0, 0.0814], ["Ru", "2a", 0.7809, 0, 0.333], ["Ru", "2a", 0.8761, 0, 0.5871], ["O", "2a", 0.0688, 0, 0.6703], ["O", "2a", 0.4951, 0, 0.9989], ["O", "2a", 0.6772, 0, 0.4716], ["O", "2a", 0.8869, 0, 0.1966], ["O", "4b", 0.1625, 0.2635, 0.2163], ["O", "4b", 0.217, 0.2687, 0.9659], ["O", "4b", 0.3473, 0.2685, 0.7018], ["O", "4b", 0.402, 0.2685, 0.4513]], "relaxed_in": "r²SCAN", "starting_structure": "a guess, made by putting other elements into another crystal's structure, and relaxing or resizing it with learned potentials"}, "ground_state": {"method": "r²SCAN", "program": "dft", "energy_above_hull_meV_per_atom": 5, "magnetic_order": "antiferromagnetic", "kind_of_order_is_decided_in_this_method": false}, "notes_on_the_results": {"notes": ["At Ru1 the calculation gives a contact hyperfine field of size 40.1 T.", "At Ru2 the calculation gives a contact hyperfine field of size 19.3 T.", "At Ru3 the calculation gives a contact hyperfine field of size 40.1 T.", "By Löwdin's projections, Ru1's d orbitals hold 6.11 electrons, and dxy + dx²−y² − (dxz + dyz)/2 − dz² is −0.20, with z along the axis of Vzz; Ru2's d orbitals hold 6.37 electrons, and dxy + dx²−y² − (dxz + dyz)/2 − dz² is +0.50, with z along the axis of Vzz; Ru3's d orbitals hold 6.08 electrons, and dxy + dx²−y² − (dxz + dyz)/2 − dz² is −0.15, with z along the axis of Vzz. These counts move charge from anions to cations, so they compare only between sites with like neighbours, and to about 0.03 electron. A positive imbalance makes Vzz more positive, but uneven p orbitals, which aren't counted, often outweigh it.", "The remaining notes are on the crystal's structure and ground state.", "The crystal's relaxation began in space group R-3m with 20 atoms in the primitive cell, and didn't keep that symmetry.", "The magnetic order is undecided, since the lowest states are too close to rank with confidence.", "The gap depends on the order: in r²SCAN and on the same k-points, another state, with a net moment of 1.0 μB per formula unit, has a gap that is 0.07 eV narrower.", "Without a U, the gap in r²SCAN of a compound with moments on an open d shell can be several times too narrow.", "The ground state leaves out spin–orbit coupling, which is strong on Ru, and can change or remove the moments, and with them the order and any gap."]}, "run_times": {"this_property": ["r²SCAN single point with electric field gradients (40 atoms, 72 k-points, spin-polarised): 2.3 min on 16 vCPUs (AMD EPYC).", "r²SCAN single point (40 atoms, 72 k-points, spin-polarised): 3.2 min on 16 vCPUs (Intel Xeon).", "Together these used 89 vCPU-minutes."]}}